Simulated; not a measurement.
{"formula": "Rb2PuBr2Cl4", "space_group": "C2/m", "property": "Bader charges", "method": {"name": "r²SCAN+U (U = 1 eV on Pu), with Bader's analysis of the density", "program": "our DFT code", "known_error": "In our tests on over 100 crystals, our DFT code's and VASP's mean charges of an element differed by 0.01 e in the median, and by about 0.3 e at most, in perchlorates, where our DFT code's match a calculation with all the electrons."}, "notes": ["A Bader charge is not an oxidation state: in a salt it's usually smaller, and in an alloy it also counts how the atoms share the space.", "Our own script averages the atoms' charges, and gives any maximum of the density on a bond between two like atoms of a non-metal or metalloid to those atoms.", "The values leave out spin–orbit coupling.", "The remaining notes are on the crystal's structure and ground state.", "An order of f orbitals can distort a crystal far more here than it really does.", "r²SCAN+U can choose the wrong magnetic order, or give one to a crystal that really has none."], "caution": "The crystal's structure or ground state is in some doubt; see the notes after the results.", "structure": {"cell": {"a": 13.021, "b": 7.37, "c": 7.613, "beta": 123.32}, "sites": [["Rb", "4i", 0.2394, 0, 0.7126], ["Pu", "2a", 0, 0, 0], ["Br", "4i", 0.2522, 0, 0.1886], ["Cl", "8j", 0.0339, 0.2431, 0.2746]], "relaxed_in": "r²SCAN+U (U = 1 eV on Pu)", "starting_structure": "a calculated one from the Alexandria database"}, "values": {"mean_charges_e": {"Rb": 0.89, "Pu": 2.21, "Br": -0.64, "Cl": -0.68}, "mean_basin_volumes_Å3": {"Rb": 30.2, "Pu": 18.2, "Br": 41.4, "Cl": 35.3}}, "ground_state": {"method": "r²SCAN+U", "program": "our DFT code", "energy_above_hull_meV_per_atom": 4, "magnetic_order": "ferromagnetic", "kind_of_order_is_decided_in_this_method": false}, "notes_on_the_results": {"notes": ["The remaining notes are on the crystal's structure and ground state.", "The crystal's relaxation moved far from the starting structure.", "The crystal's relaxation began in space group I4/mmm with 9 atoms in the primitive cell, and didn't keep that symmetry.", "The ground state's moments on plutonium are the spins alone, without the orbital moments that spin–orbit coupling brings. The real moments on plutonium, and their order, may be quite different, or they may vanish.", "The magnetic order is undecided, since the lowest states are too close to rank with confidence. The spins lie 7.4 Å or more apart and hardly couple, so they would be paramagnetic at all but the lowest temperatures."]}, "run_times": {"this_property": ["Our DFT code, r²SCAN+U single point with Bader charges (9 atoms, 128 k-points, spin-polarised): 19 s on 16 vCPUs (Intel Xeon)."]}}